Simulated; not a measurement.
{"formula": "CsRb2AlBi2", "space_group": "Ibam", "property": "refractive index and optical absorption", "method": {"name": "r²SCAN+rVV10 by independent particles, moved to HSE06's gap, without excitons, local fields, phonons or spin–orbit coupling", "program": "dft", "known_error": "In our test on PbTe, whose gap spin–orbit coupling nearly closes, this method falsely made it a solar cell of 28% efficiency."}, "notes": ["If p, d or f levels of Bi form a band edge, spin–orbit coupling mixes them, which can brighten a weak or forbidden transition, though not one that parity forbids, and can shrink the spread between polarisations.", "The onsets share the error of HSE06's gap. In our tests on 56 compounds of Tl, Pb or Bi, HSE06 without spin–orbit coupling missed the measured gap by 0.5 eV on average, and was usually too wide.", "The remaining notes are on the crystal's structure and ground state.", "The ground state's two gaps alone don't show whether spin–orbit coupling has inverted the bands.", "Without spin–orbit coupling, the gap in r²SCAN+rVV10 of a compound of Pb, Bi or Po can be far wider than the real one, as it is in PbTe and Bi₂Te₃.", "With spin–orbit coupling a gap in r²SCAN+rVV10 is usually too narrow, unless the bands are inverted, so it needn't be nearer the real one than the gap without."], "caution": "Some of these results are doubtful; see the notes after them.", "values": {"refractive_index_at_long_wavelengths": 2.91, "electronic_permittivity": 8.48, "refractive_index_at_589_nm": 3.19, "refractive_index_at_589_nm_by_polarisation": {"along a": 3.1, "along b": 2.97, "along c": 3.49}, "birefringence_at_long_wavelengths": 0.167, "birefringence_at_589_nm": 0.527, "abbe_number": null, "onset_of_direct_absorption_at_1_per_μm_eV": 0.92, "onset_above_band_gap_eV": 0.34, "onset_of_direct_absorption_at_10_per_μm_eV": 1.65, "direct_absorption_at_589_nm_per_μm": 16, "efficiency_of_an_ideal_solar_cell_0.5_μm_thick_by_direct_absorption_percent": 14.6}, "structure": {"cell": {"a": 9.364, "b": 15.203, "c": 7.467}, "sites": [["Cs", "4a", 0, 0, 0.25], ["Rb", "8j", 0.1898, 0.325, 0], ["Al", "4b", 0.5, 0, 0.25], ["Bi", "8j", 0.1725, 0.5927, 0]], "relaxed_in": "r²SCAN+rVV10", "starting_structure": "a calculated one from the Alexandria database"}, "ground_state": {"method": "r²SCAN+rVV10", "program": "dft", "energy_above_hull_meV_per_atom": 22, "magnetic_order": "none"}, "notes_on_the_results": {"notes": ["Spin–orbit coupling takes much of HSE06's gap, so this spectrum, which lacks it, may be far from the real one.", "Every transition is moved up by 0.23 eV, which makes the least direct gap 0.58 eV, as in HSE06. That is also its band gap.", "The transition across r²SCAN+rVV10's least direct gap, at Γ, is forbidden or nearly so: its Kane energy 2|p|²/m is under 0.01 eV. The first transition at that point whose mean Kane energy is 1 eV or more lies 0.23 eV higher.", "Direct absorption that is under 1 per μm, but can still matter in a thick piece, begins at the least direct gap of 0.58 eV.", "Some polarisation reaches 1 per μm at 0.85 eV, and at 0.99 eV all of them do, a spread of 0.14 eV. By axis, it is first reached at 0.92 eV along a, 0.85 eV along b and 0.99 eV along c.", "Up to 8 eV, the mean ε₂, smoothed by 0.1 eV, has a peak of 11 at 3.4 eV.", "Light of 589 nm lies above the direct gap, so the index there is the real part of a complex one, which we haven't tested and which can change fast with the wavelength. The mean index rises by 0.3358 from 656 to 486 nm, for an Abbe number of 6.6, which doesn't count, since the crystal absorbs at or near those wavelengths.", "Sunlight (AM1.5G) offers 63.1 mA/cm² above the band gap of 0.58 eV, of which a film 500 nm thick on a mirror, with no reflection at its front, absorbs 51.2. With only the radiative loss of a perfect absorber with that gap, a film's efficiency would be 14.6%.", "Spin–orbit coupling, which is left out, narrows the least direct gap by 0.29 eV, and may move the onsets by as much. A solar cell's efficiency could be far from this one.", "Spin–orbit coupling may invert these bands, which would make this spectrum's edge false."]}, "run_times": {"this_property": ["HSE06 single point with band energies (12 atoms, 32 k-points, bands at 4 k-points): 23 s on 32 vCPUs (Intel Xeon).", "r²SCAN+rVV10 single point with independent-particle optics (12 atoms, 72 k-points, 36-point k-mesh for the optics, 148 bands, k·p interpolation between the k-points): 45 s on 4 vCPUs (AMD EPYC).", "r²SCAN+rVV10 single point with independent-particle optics (12 atoms, 72 k-points, 1 k-point for the optics, 18 empty bands): 26 s on 4 vCPUs (AMD EPYC).", "Together these used 17 vCPU-minutes."]}}